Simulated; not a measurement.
{"formula": "K2Ca6Si4O15", "space_group": "P2/c", "property": "point defect", "of": {"defect": "K on Ca's site", "site": ["Ca", "2e", 0, 0.7034, 0.25]}, "method": {"name": "r²SCAN supercell at one k-point, searched from several starting structures in PBEsol, corrected for its size, and set against HSE06's band edges", "program": "VASP 6.6.1, with our DFT code for the band edges and the permittivity, and pydefect 0.10.1 for the correction", "known_error": "This sort of defect wasn't checked systematically, but donors' levels deeper than 0.1 eV were 0.4 eV from measured ones on average, and anion vacancies' 0.6 eV, and localised holes were up to 0.8 eV too deep; formation energies were 0.5 eV off for Schottky and Frenkel pairs, nearly all in halides, and a like calculation of neutral oxygen vacancies was 0.8 eV off."}, "notes": ["The remaining notes are on the crystal's structure and ground state.", "The gap in r²SCAN is typically 20 to 30% too narrow, by our tests."], "caution": "Some of these results are doubtful; see the notes after them.", "values": {"host_band_gap_eV": 6.66, "stable_charges": [0, -1], "further_charges_may_be_stable": true, "transition_levels": [{"charges": "0/-1", "above_valence_band_eV": 1.4, "below_conduction_band_eV": 5.26, "kind": "hole localised at the defect"}], "formation_energy_with_fermi_level_at_valence_band_top_eV": {"0": 1.14, "-1": 2.54}, "formation_energy_with_fermi_level_in_mid_gap_eV": -0.79, "growth_for_these_energies": {"favours_the_defect": "most", "chemical_potentials_from_elements_at_0_K_eV": {"K": -1.99, "Ca": -5.5}, "in_equilibrium_with": ["O₂ gas at 1000 K and 1 bar", "solid K₆Si₂O₇ from the Materials Project", "solid K₄CaSi₃O₉ (structure by analogy)"]}, "opposite_growth": {"chemical_potentials_from_elements_at_0_K_eV": {"K": 0.0, "Ca": -1.44}, "in_equilibrium_with": ["elemental K", "solid Ca₂SiO₄ from the Materials Project", "solid KSi from the Materials Project"], "adds_to_formation_energy_eV": 2.06}, "unpaired_electrons": {"0": 1, "-1": 0}, "capture_of_a_carrier": {"charge_before": 0, "captures": "electron", "zero_phonon_line_eV": 5.26, "relaxation_energy_eV": 1.36, "mean_phonon_energy_meV": 67, "huang_rhys_factor": 20.2, "classical_barrier_to_nonradiative_capture_eV": 2.78, "emission_peak_if_radiative_eV": 3.89, "emission_width_at_300_K_eV": 0.77}}, "structure": {"cell": {"a": 7.381, "b": 5.544, "c": 17.156, "beta": 90.33}, "sites": [["K", "4g", 0.0265, 0.2474, 0.417], ["Ca", "2e", 0, 0.7034, 0.25], ["Ca", "2f", 0.5, 0.6505, 0.25], ["Ca", "4g", 0.2455, 0.261, 0.5909], ["Ca", "4g", 0.4898, 0.2342, 0.4194], ["Si", "4g", 0.2241, 0.2114, 0.2369], ["Si", "4g", 0.2673, 0.2492, 0.9341], ["O", "2e", 0, 0.2574, 0.25], ["O", "4g", 0.0726, 0.252, 0.8876], ["O", "4g", 0.2464, 0.072, 0.7156], ["O", "4g", 0.2751, 0.0256, 0.9979], ["O", "4g", 0.2732, 0.3903, 0.1646], ["O", "4g", 0.2935, 0.4937, 0.9867], ["O", "4g", 0.3224, 0.3141, 0.3129], ["O", "4g", 0.4473, 0.2075, 0.8806]], "relaxed_in": "r²SCAN", "starting_structure": "a calculated one from the Open Quantum Materials Database"}, "ground_state": {"method": "r²SCAN", "program": "our DFT code", "energy_above_hull_meV_per_atom": 0, "magnetic_order": "none"}, "notes_on_the_results": {"notes": ["Charges from +1 to −1 were calculated, in a supercell of 108 atoms whose images lie 9.2 Å apart. There, at one mean-value k-point, away from Γ, VASP relaxed ten defect structures with PBEsol, and then, with r²SCAN, the best at each charge that the defect held. A relaxation stops, often at its first step in the second functional, once it is predicted to gain under 4 meV more in the first or 8 meV in the second, and that gain is counted. One that runs out of steps may have up to 50 meV left. The size correction (after Kumagai and Oba) uses a static permittivity of 8.8 to 10.5 by axis. Of three sites it is on the one that is lowest at a charge of −1, by 0.58 and 1.04 eV in PBEsol. Its other charges were started only there, and on another site its levels may differ. Of the four sites that Ca has, only three were calculated.", "Aligned by the mean electrostatic potential, HSE06's valence-band top lies 0.80 eV below r²SCAN's, and its conduction-band bottom 0.21 eV above r²SCAN's, whose gap is 5.65 eV with the supercell's settings. Unless it is said below, a deep level stays put while those edges move, so its depth changes by that edge's shift.", "At the level (0/−1) the hole is localised on a single O (one with 3 Ca and 1 Si neighbours). Its energy is taken from the orbital that it empties, in the distorted cell with that orbital filled, since r²SCAN would spread it out, and moves with the valence-band top from r²SCAN to HSE06. It isn't known whether the defect can turn positive, since no starting structure put a second hole into the first one's distortion.", "At a charge of −1, it has 8 O at 2.57 to 3.12 Å, where Ca had 8 O at 2.28 to 3.07 Å. At a charge of 0 the defect has the localised hole. 69% of its orbital is on one O, with 19% on another O nearby. The first O's bond to Si, of 1.63 Å, lengthens by 0.04 Å, and its 3 bonds to Ca, of 2.37 to 2.53 Å, lengthen by between 0.06 and 0.38 Å. The O moves 0.20 Å relative to those neighbours.", "At a charge of 0 the defect can capture an electron from the conduction-band bottom, which frees 5.26 eV. The atoms then move, by 3.2 amu^½ Å in mass-weighted distance, and give 1.36 eV to phonons, so the emission peaks at 3.89 eV. Of that relaxation, 0.30 eV is the correction for the cell's size, mostly for the ions' polarisation beyond it. The motion and its forces are only those within the cell. By the forces that set off that motion, the phonons' mean energy is 67 meV, and so the Huang–Rhys factor is 20. That makes the band 0.71 eV wide at half its height in the cold, and 0.77 eV at 300 K. The two states' parabolas cross 2.8 eV up, which is the classical barrier to capture without light. Any error in HSE06's gap passes into these energies. Stiff modes rule the phonons' mean energy, so the Huang–Rhys factor is a lower bound. The electron is taken from its band's edge, though by this method it first traps itself in this crystal, by 0.37 eV, which would lower the zero-phonon line by as much. In our tests in GaN, this method's emission peaks were 0.15 to 0.9 eV too low.", "By this method a hole also traps itself in the perfect crystal, by 0.96 eV, so no more than the rest of its depth binds it to the defect.", "O₂ is taken as no richer than at 1000 K and 1 bar, and all else is at 0 K. With the Fermi level less than 4.12 eV below the conduction-band bottom its energy is below zero, so it would form until it had pushed the Fermi level back.", "Only the nearest neighbours are listed, so longer bonds may be left out. HSE06 often makes so wide a gap too narrow, by a few tenths of an eV or, in the widest, by over 2 eV, so levels may lie further from one edge or both than is given, and one just inside the true gap may be missed. The edges' error also passes into the formation energies of charged states, and of those with a shallow or localised carrier."]}, "run_times": {"this_property": ["Our DFT code, r²SCAN single point (54 atoms, 12 k-points): 25 s on 4 vCPUs (AMD EPYC).", "Our DFT code, HSE06 single point with band energies (54 atoms, 8 k-points, bands at 3 k-points): 7.2 min on 16 vCPUs (AMD EPYC).", "Our DFT code, r²SCAN single point with band energies (54 atoms, 24 k-points, bands at 4 k-points): 17 s on 16 vCPUs (AMD EPYC).", "Our DFT code, r²SCAN DFPT Γ-point phonons, permittivity and Born charges with their ground state (54 atoms, 12 k-points, further k-points of its own for the field's response): 3.1 min on 16 vCPUs (AMD EPYC).", "pydefect, finite-size charge corrections, 18 runs: 2 to 8 s each on 4 vCPUs, summing to 74 s.", "Its runs, timed or not, include those on the perfect crystal, and any on an element, but not those behind its hull of competing phases."]}}